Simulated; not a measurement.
{"formula": "Mg3HgSe4", "space_group": "Pmn2_1", "property": "point defect", "of": {"defect": "Hg on Mg's site", "site": ["Mg", "2a", 0, 0.1674, 0]}, "method": {"name": "HSE06 supercell at one k-point, with the atoms held where r²SCAN+rVV10 left them after a search in PBEsol, and corrected for its size", "program": "VASP 6.6.1, with our DFT code for the band gap and the permittivities, and pydefect 0.10.1 for the correction", "known_error": "This sort of defect wasn't checked systematically, but donors' levels deeper than 0.1 eV were 0.3 eV from measured ones on average, and anion vacancies' 0.5 eV; it binds localised holes less deeply than our study in r²SCAN, by up to 2 eV in the widest gaps."}, "notes": ["Charges from +2 to −2 were calculated, in a supercell of 48 atoms whose images lie 10.1 Å apart. There, at one mean-value k-point, away from Γ, VASP relaxed 16 defect structures with PBEsol, and then, with r²SCAN+rVV10, the best at each charge that the defect held. A relaxation stops, often at its first step in the second functional, once it is predicted to gain under 4 meV more in the first or 8 meV in the second, and that gain is counted. One that runs out of steps may have up to 50 meV left. The size correction (after Kumagai and Oba) uses a static permittivity of 8.5 to 9.2 by axis. Of two sites it is on the one that is lowest at a charge of 0, by 0.00 eV in PBEsol. Its other charges were started only there, and on another site its levels may differ.", "An electron that might trap itself beside it wasn't sought. Only the nearest neighbours are listed, so longer bonds may be left out.", "The remaining notes are on the crystal's structure and ground state.", "The gap in r²SCAN+rVV10 is typically 20 to 30% too narrow, by our tests."], "caution": "Some of these results are doubtful; see the notes after them.", "values": {"host_band_gap_eV": 2.57, "stable_charges": [0], "transition_levels": []}, "structure": {"cell": {"a": 8.466, "b": 7.33, "c": 6.896}, "sites": [["Mg", "2a", 0, 0.1674, 0], ["Mg", "4b", 0.2496, 0.3337, 0.4996], ["Hg", "2a", 0, 0.833, 0.5028], ["Se", "2a", 0, 0.1767, 0.372], ["Se", "2a", 0, 0.8342, 0.8905], ["Se", "4b", 0.2425, 0.3378, 0.8718]], "relaxed_in": "r²SCAN+rVV10", "starting_structure": "a calculated one from the Alexandria database"}, "ground_state": {"method": "r²SCAN+rVV10", "program": "our DFT code", "energy_above_hull_meV_per_atom": 30, "magnetic_order": "none"}, "notes_on_the_results": {"notes": ["VASP then ran HSE06 on two of the defect's structures and on the perfect cell, with the atoms held. Those are the states that were stable in r²SCAN or might become so, and the hybrid hasn't tested any other charge. The valence-band top is the perfect cell's highest level, moved by r²SCAN's step from its k-point to the true top, and the gap of 2.6 eV is HSE06's by our DFT code. These values leave out spin–orbit coupling, which narrows the ground state's gap by 0.10 eV.", "The defect is neutral at every Fermi level, with no level found in the gap. No positive state was found to be stable in the gap (though the crossing (+1/0) lies only 0.09 eV inside the valence band). No negative state was found to be stable in the gap.", "Counting from the valence-band top, the study from r²SCAN+rVV10's energies, in the same gap, has (+1/0) at 0.15 eV. That study's energy at a charge of +1 isn't plain r²SCAN's, whose self-interaction tends to spread a carrier. The trapped hole's energy is taken from its orbital, as calculated in the same structure without that carrier.", "At a charge of 0, it has 4 Se at 2.67 Å, where Mg had 4 Se at 2.56 Å.", "HSE06 often makes so wide a gap too narrow, by a few tenths of an eV or, in the widest, by over 2 eV, so levels may lie further from one edge or both than is given, and one just inside the true gap may be missed."]}, "run_times": {"this_property": ["Our DFT code, r²SCAN single point, 2 runs (16 atoms): 12 s (24 k-points) and 42 s (96 k-points) on 4 vCPUs (AMD EPYC).", "Our DFT code, r²SCAN single point with band energies (16 atoms, 24 k-points, bands at 54 k-points): 20 s on 16 vCPUs (AMD EPYC).", "Our DFT code, r²SCAN single point with band energies, 2 runs (16 atoms): 24 s (24 k-points, bands at 9 k-points) and 34 s (54 k-points, bands at 4 k-points) on 4 vCPUs (AMD EPYC).", "Our DFT code, HSE06 single point with band energies (16 atoms, 36 k-points, bands at 1 k-point): 3.1 min on 16 vCPUs (AMD EPYC).", "Our DFT code, r²SCAN DFPT Γ-point phonons, permittivity and Born charges with their ground state (16 atoms, 36 k-points, further k-points of its own for the field's response): 2.1 min on 16 vCPUs (AMD EPYC).", "pydefect, finite-size charge corrections, 18 runs: 2 to 4 s each on 4 vCPUs (AMD EPYC), summing to 51 s.", "Its runs, timed or not, include those on the perfect crystal, and the semilocal search for the defect's structures."]}}